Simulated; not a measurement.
{"formula": "Ti4O7", "space_group": "P1", "property": "a calculation that gave no result", "of": {"calculation": "the phonons' Boltzmann equation", "settings": {"functional": "r2SCAN+U", "temperature": 300, "grain": 100}}, "method": {"name": "the phonons' Boltzmann equation, for the crystal as relaxed in r²SCAN+U (U = 1.4 eV on Ti)", "program": "dft"}, "notes": ["Those differ slightly, which adds to the error of any difference between the runs, and can by itself fail a check.", "The remaining notes are on the crystal's structure and ground state.", "r²SCAN+U can choose the wrong magnetic order, or give one to a crystal that really has none.", "A U can give moments to a compound with one d electron that really has none, as it does the metal SrVO₃, and VO₂, whose ions really pair.", "With a U, an order of the d orbitals can distort a crystal far more than it really does."], "caution": "The crystal's structure or ground state is in some doubt; see the notes after the results.", "structure": {"cell": {"a": 5.651, "b": 6.948, "c": 7.137, "alpha": 63.93, "beta": 71.26, "gamma": 75.49}, "sites": [["Ti", "1a", 0, 0, 0], ["Ti", "1a", 0.0019, 0.9983, 0.5056], ["Ti", "1a", 0.0876, 0.5311, 0.334], ["Ti", "1a", 0.1042, 0.5248, 0.8341], ["Ti", "1a", 0.4652, 0.7335, 0.351], ["Ti", "1a", 0.4862, 0.7198, 0.8498], ["Ti", "1a", 0.5522, 0.2503, 0.691], ["Ti", "1a", 0.5695, 0.2664, 0.1851], ["O", "1a", 0.0874, 0.6773, 0.0304], ["O", "1a", 0.1194, 0.8453, 0.2877], ["O", "1a", 0.1999, 0.2548, 0.3262], ["O", "1a", 0.2588, 0.4584, 0.567], ["O", "1a", 0.3143, 0.7944, 0.608], ["O", "1a", 0.372, 0.0201, 0.852], ["O", "1a", 0.4607, 0.402, 0.8905], ["O", "1a", 0.4905, 0.5708, 0.1686], ["O", "1a", 0.6283, 0.9742, 0.1854], ["O", "1a", 0.6701, 0.1694, 0.4395], ["O", "1a", 0.7458, 0.5342, 0.4554], ["O", "1a", 0.826, 0.7398, 0.7141], ["O", "1a", 0.8761, 0.1113, 0.7449], ["O", "1a", 0.9117, 0.2972, 0.0151]], "relaxed_in": "r²SCAN+U (U = 1.4 eV on Ti)", "starting_structure": "a measured one from the Crystallography Open Database"}, "ground_state": {"method": "r²SCAN+U", "program": "dft", "energy_above_hull_meV_per_atom": 4, "magnetic_order": "antiferromagnetic"}, "notes_on_the_results": {"notes": ["The conductivity isn't settled, since in 38 of the 71 pairs of displaced supercells the electrons settled with other magnetic moments than the crystal's at rest.", "The remaining notes are on the crystal's structure and ground state.", "The crystal's relaxation began in space group P-1 with 22 atoms in the primitive cell, and didn't keep that symmetry.", "Learned potentials relaxed some other structures of this formula and put them higher, and DFT didn't calculate them, so one may still be lower."]}, "run_times": {"this_calculation": ["Drawing of randomly displaced supercells: 11 s on 4 vCPUs (AMD EPYC).", "r²SCAN+U single point, 137 runs (spin-polarised): from 1.7 min (132 atoms, 4 k-points) to 29 min (220 atoms, 4 k-points) on 16 vCPUs, summing to 16 h.", "r²SCAN+U single point, 6 runs (spin-polarised): from 10 min (132 atoms, 6 k-points) to 86 min (220 atoms, 3 k-points) on 16 vCPUs (AMD EPYC), summing to 4.2 h.", "r²SCAN+U single point, 3 runs (220 atoms, 4 k-points, spin-polarised): 15 min to 6.3 h each on 32 vCPUs, summing to 9.0 h.", "r²SCAN+U single point, with its SCF unconverged, 2 runs (220 atoms, 4 k-points, spin-polarised): 24 to 35 min each on 32 vCPUs (AMD EPYC).", "Together these used 640 vCPU-hours."]}}